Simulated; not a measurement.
{"material": "amorphous SiO₂/largely crystalline HfO₂ with an oxide layer of 50% Ga and 50% Lu", "family": "dipole layers between amorphous silica and largely crystalline hafnia", "design": {"dopant": "Ga", "codopant": "Lu", "share": 50}, "added_cations_1e14_per_cm2": {"Ga": 3.63, "Lu": 3.63}, "method": "Learned potentials made this structure. NEP89 quenched the two films, and PET-MAD relaxed them, and then, with every mass set to 25 u, melted the middle of the stack at 5000 K, held it at 3200 K for 4.5 ps, cooled it to 1400 K in 9 ps and then to 100 K, and relaxed it. r²SCAN at 500 eV (PAW, Γ point, dipole correction) then relaxed it for up to 12 steps, towards 0.12 eV/Å. Atoms tagged 0 stayed where the potentials put them, and those tagged 2 moved as one body. The undoped stacks' and crystalline oxides' values were calculated beforehand in the DFT code, with the same PAW files. A threshold shift is the vacuum step of a blank, which is the same stack with a layer of HfO₂, less this stack's.", "check_against_measurements": "This method missed its check: for six elements, differences between mean shifts were 0.32 V off, where 0.25 was allowed and predicting no change gives 0.44. That supports a large change's direction, and not its size. The other quantities are unchecked. No measured shift was compared for Ga. No measured shift was compared for Lu.", "limits": "There is no silicon channel, gate metal or fixed charge, and the layer was put at the interface by hand. The potentials have no explicit long-range electrostatics. PET-MAD's energies favour large dipoles more than r²SCAN's do, so it probably exaggerates differences between layers. The slab's free faces can set its gap. The melt's height is fixed by an assumed volume for each oxide, which the added thickness mostly repeats.", "note": "This is one small glass. Its step scatters from glass to glass by 0.6 to 1.2 V, depending on the layer, so only the mean of many is a prediction. A state's shares are as the DFT code divides it among the atoms, and another division would give other shares.", "zero_of_the_shifts": "The blank only adds HfO₂ to HfO₂, which should shift nothing, yet its vacuum step lies 0.26 ± 0.05 V from that of the stack with no layer, for an unknown cause. So the zero of these shifts is unsure by about that much, and those from the blank were mostly more negative than the measured ones.", "threshold_shift_of_all_cells_V": {"mean": 0.022, "standard_error": 0.071, "cells": 127, "mean_from_the_stack_with_no_layer": 0.288}, "r2SCAN": {"vacuum_step_hafnia_less_silica_eV": -1.387, "slab_gap_eV": 3.864, "highest_filled_state_shares": {"O": 0.95, "Si": 0.0, "Hf": 0.05, "Lu": 0.0, "Ga": 0.0}, "lowest_empty_state_shares": {"O": 0.57, "Si": 0.02, "Hf": 0.07, "Lu": 0.05, "Ga": 0.29}, "threshold_shift_V": -0.404, "largest_force_left_eV_per_angstrom": 0.088, "dopants": {"Ga": {"effective_coordination_number": 3.58, "oxygen_bond_angstrom": 1.827, "share_of_its_oxygens_on_Si": 0.54, "share_of_its_oxygens_on_Hf": 0.38}, "Lu": {"effective_coordination_number": 5.61, "oxygen_bond_angstrom": 2.242, "share_of_its_oxygens_on_Si": 0.23, "share_of_its_oxygens_on_Hf": 0.73}}, "Si_O_Si_bridges": 43, "oxygens_on_one_Si": 10, "O_O_bonds": 0}, "structure_from_the_learned_potentials": {"cell_angstrom": [10.5, 10.5, 29.0], "elements": "O O Si O Si O Si O O O O Si O Si O O Si O O O O O O Si O O O O Si O O O Si Si Si O O Si O O Si O Si O O Si Si O O Si O Si Si O Si Si O O O O O O O O O O O Si O O Si Si Hf O O Hf O Hf Hf O O O O O O Hf O Hf O O O O O Hf Hf O Hf Hf O O Hf Hf O O Hf Hf Hf O O Hf O Hf O O O O O O Hf Hf O O O Hf O Hf O O O O O O O O O O O O Hf O O O Hf Hf Lu Ga Ga O Lu O O O Lu O O O O O O Ga Lu O Ga O", "tags": "11100011000100101010111111001111011110100100110001010000101110011011010122222211221222221121222212211121121121211122221212121121112111112112112111111111111111111111", "positions_angstrom": [[6.648, 2.673, 10.244], [2.904, 5.265, 10.094], [1.082, 7.606, 11.508], [10.055, 2.446, 9.089], [4.059, 4.326, 6.139], [10.076, 6.903, 7.931], [2.076, 4.832, 11.411], [7.604, 1.495, 12.414], [9.13, 8.247, 6.053], [6.52, 6.773, 7.894], [8.006, 0.011, 5.985], [4.954, 9.64, 10.767], [5.602, 4.932, 6.074], [1.937, 6.441, 5.832], [1.273, 7.569, 9.881], [5.473, 0.71, 6.722], [7.451, 5.342, 12.468], [7.048, 4.171, 8.126], [7.365, 6.98, 12.225], [9.766, 10.467, 7.838], [9.021, 0.38, 10.333], [5.508, 8.316, 9.975], [3.642, 10.445, 10.231], [3.086, 1.358, 9.601], [5.309, 4.921, 9.716], [8.666, 5.046, 13.476], [3.003, 5.303, 5.293], [2.064, 6.485, 7.457], [9.048, 0.887, 11.91], [6.073, 4.906, 13.182], [1.592, 6.176, 12.135], [10.37, 6.238, 15.158], [3.913, 1.186, 6.566], [8.442, 7.974, 11.384], [6.738, 4.176, 9.738], [4.812, 9.203, 12.386], [9.955, 7.664, 11.731], [9.46, 9.825, 6.348], [7.659, 4.86, 10.916], [7.665, 1.368, 8.179], [1.809, 9.397, 6.089], [8.12, 7.734, 9.819], [6.841, 5.403, 7.071], [6.835, 9.361, 8.098], [6.063, 0.296, 10.692], [9.13, 5.235, 15.055], [6.793, 7.977, 8.953], [0.389, 10.054, 5.564], [3.007, 0.001, 5.856], [3.639, 2.559, 13.08], [3.948, 2.685, 5.847], [3.878, 4.346, 9.22], [1.074, 7.456, 8.292], [0.328, 6.162, 5.526], [9.141, 1.09, 8.854], [9.542, 6.713, 6.404], [2.719, 1.27, 13.218], [3.537, 4.511, 7.62], [3.83, 2.807, 9.797], [5.04, 2.176, 12.323], [7.84, 5.726, 16.003], [3.166, 1.264, 8.011], [1.465, 8.93, 7.652], [0.815, 4.078, 10.749], [2.904, 3.853, 12.418], [2.218, 7.992, 5.327], [7.811, 9.317, 12.015], [6.308, 1.689, 11.456], [8.254, 5.712, 6.291], [1.637, 1.539, 10.271], [6.946, 0.243, 7.228], [0.395, 2.566, 10.485], [9.852, 8.787, 23.269], [2.848, 2.29, 21.7], [8.097, 4.694, 23.696], [8.101, 0.88, 22.181], [9.846, 2.292, 21.697], [4.599, 0.88, 22.184], [4.508, 4.969, 18.287], [6.01, 0.854, 17.69], [2.848, 7.538, 21.684], [1.1, 9.932, 23.701], [4.618, 1.327, 20.063], [8.103, 9.936, 23.702], [9.85, 5.01, 21.881], [6.351, 8.789, 23.273], [6.349, 10.264, 21.892], [1.102, 6.125, 22.164], [5.069, 5.256, 16.17], [6.565, 2.742, 15.53], [4.597, 9.935, 23.707], [1.007, 9.476, 15.219], [9.855, 7.538, 21.681], [2.85, 3.543, 23.282], [6.349, 3.546, 23.277], [8.098, 2.25, 23.653], [2.862, 2.19, 19.394], [9.848, 3.544, 23.279], [9.851, 10.264, 21.885], [2.957, 4.191, 19.475], [2.792, 7.556, 19.52], [4.312, 9.481, 17.343], [4.601, 2.248, 23.657], [4.508, 6.319, 19.978], [6.345, 7.746, 19.532], [1.1, 0.879, 22.179], [9.853, 2.216, 19.436], [6.234, 6.325, 18.115], [1.1, 7.489, 23.64], [9.797, 7.64, 19.515], [1.1, 4.688, 23.697], [1.092, 4.843, 18.666], [6.161, 4.007, 19.118], [1.061, 8.799, 19.874], [6.35, 5.011, 21.876], [8.103, 7.496, 23.635], [6.345, 2.291, 21.697], [2.852, 5.008, 21.883], [6.114, 7.128, 16.164], [8.101, 6.129, 22.162], [10.066, 8.795, 17.687], [4.601, 4.692, 23.698], [8.105, 6.367, 19.974], [2.85, 8.786, 23.272], [1.143, 1.065, 20.056], [4.865, 1.834, 16.263], [1.096, 2.245, 23.654], [4.506, 8.766, 19.316], [1.115, 6.282, 20.105], [8.137, 2.672, 17.963], [6.352, 7.541, 21.683], [10.172, 6.259, 17.963], [8.069, 1.146, 20.004], [4.154, 2.967, 17.704], [2.391, 8.654, 17.713], [1.119, 2.868, 18.337], [4.604, 7.495, 23.635], [2.929, 0.596, 18.013], [6.358, 2.074, 19.415], [2.85, 10.263, 21.888], [9.842, 0.023, 13.015], [9.994, 0.765, 18.05], [4.6, 6.127, 22.162], [1.126, 10.177, 18.424], [2.805, 9.807, 13.78], [5.634, 4.216, 14.78], [6.46, 8.641, 13.048], [9.475, 3.742, 15.648], [0.837, 7.525, 16.448], [2.593, 6.121, 17.882], [10.01, 2.201, 11.769], [4.159, 3.021, 14.597], [8.147, 10.175, 17.808], [9.744, 4.183, 19.402], [8.682, 0.604, 15.746], [8.091, 8.843, 19.516], [6.822, 8.232, 14.701], [4.166, 0.126, 15.58], [1.846, 8.755, 12.288], [10.02, 10.378, 14.753], [8.069, 4.954, 18.252], [4.304, 7.96, 16.061], [8.335, 2.417, 16.109], [6.384, 8.739, 17.492]]}, "structure_after_r2SCAN": {"cell_angstrom": [10.5, 10.5, 29.0], "elements": "O O Si O Si O Si O O O O Si O Si O O Si O O O O O O Si O O O O Si O O O Si Si Si O O Si O O Si O Si O O Si Si O O Si O Si Si O Si Si O O O O O O O O O O O Si O O Si Si Hf O O Hf O Hf Hf O O O O O O Hf O Hf O O O O O Hf Hf O Hf Hf O O Hf Hf O O Hf Hf Hf O O Hf O Hf O O O O O O Hf Hf O O O Hf O Hf O O O O O O O O O O O O Hf O O O Hf Hf Lu Ga Ga O Lu O O O Lu O O O O O O Ga Lu O Ga O", "tags": "11100011000100101010111111001111011110100100110001010000101110011011010122222211221222221121222212211121121121211122221212121121112111112112112111111111111111111111", "positions_angstrom": [[6.718, 2.703, 10.284], [2.851, 5.243, 10.039], [1.1, 7.584, 11.492], [10.055, 2.446, 9.089], [4.059, 4.326, 6.139], [10.076, 6.903, 7.931], [2.045, 4.817, 11.366], [7.589, 1.42, 12.415], [9.13, 8.247, 6.053], [6.52, 6.773, 7.894], [8.006, 0.011, 5.985], [4.956, 9.648, 10.728], [5.602, 4.932, 6.074], [1.937, 6.441, 5.832], [1.293, 7.569, 9.872], [5.473, 0.71, 6.722], [7.435, 5.394, 12.332], [7.048, 4.171, 8.126], [7.397, 7.038, 12.195], [9.766, 10.467, 7.838], [9.027, 0.354, 10.304], [5.505, 8.305, 9.966], [3.63, 10.436, 10.219], [3.07, 1.351, 9.599], [5.285, 4.895, 9.725], [8.642, 4.969, 13.294], [3.003, 5.303, 5.293], [2.064, 6.485, 7.457], [9.035, 0.818, 11.886], [6.03, 4.979, 13.002], [1.59, 6.154, 12.113], [10.324, 6.277, 14.874], [3.913, 1.186, 6.566], [8.483, 8.003, 11.348], [6.73, 4.186, 9.716], [4.85, 9.245, 12.354], [9.98, 7.663, 11.712], [9.46, 9.825, 6.348], [7.674, 4.969, 10.783], [7.665, 1.368, 8.179], [1.809, 9.397, 6.089], [8.142, 7.765, 9.791], [6.841, 5.403, 7.071], [6.835, 9.361, 8.098], [6.064, 0.305, 10.613], [9.11, 5.243, 14.844], [6.793, 7.977, 8.953], [0.389, 10.054, 5.564], [3.007, 0.001, 5.856], [3.617, 2.538, 12.981], [3.948, 2.685, 5.847], [3.862, 4.324, 9.214], [1.074, 7.456, 8.292], [0.328, 6.162, 5.526], [9.141, 1.09, 8.854], [9.542, 6.713, 6.404], [2.694, 1.257, 13.119], [3.537, 4.511, 7.62], [3.835, 2.788, 9.795], [5.04, 2.141, 12.274], [7.795, 5.73, 15.746], [3.166, 1.264, 8.011], [1.465, 8.93, 7.652], [0.761, 4.068, 10.763], [2.908, 3.838, 12.33], [2.218, 7.992, 5.327], [7.877, 9.37, 11.954], [6.325, 1.667, 11.429], [8.254, 5.712, 6.291], [1.626, 1.544, 10.272], [6.946, 0.243, 7.228], [0.365, 2.55, 10.498], [9.812, 8.75, 22.968], [2.808, 2.252, 21.4], [8.057, 4.656, 23.395], [8.06, 0.842, 21.88], [9.806, 2.255, 21.397], [4.559, 0.842, 21.883], [4.48, 4.943, 18.012], [6.028, 0.838, 17.456], [2.808, 7.5, 21.383], [1.06, 9.894, 23.4], [4.59, 1.291, 19.772], [8.063, 9.899, 23.401], [9.81, 4.973, 21.58], [6.31, 8.751, 22.972], [6.308, 10.227, 21.591], [1.061, 6.088, 21.863], [5.006, 5.281, 15.933], [6.578, 2.791, 15.313], [4.556, 9.898, 23.406], [1.062, 9.558, 15.202], [9.815, 7.501, 21.38], [2.81, 3.506, 22.981], [6.309, 3.509, 22.976], [8.057, 2.213, 23.352], [2.832, 2.157, 19.113], [9.808, 3.507, 22.979], [9.811, 10.227, 21.584], [2.912, 4.159, 19.19], [2.758, 7.522, 19.24], [4.292, 9.472, 17.109], [4.561, 2.211, 23.356], [4.466, 6.274, 19.686], [6.322, 7.721, 19.26], [1.06, 0.841, 21.879], [9.836, 2.183, 19.146], [6.214, 6.308, 17.844], [1.059, 7.452, 23.339], [9.766, 7.606, 19.222], [1.06, 4.65, 23.396], [1.068, 4.8, 18.358], [6.144, 3.996, 18.832], [1.025, 8.762, 19.568], [6.31, 4.974, 21.575], [8.062, 7.458, 23.334], [6.305, 2.253, 21.396], [2.811, 4.971, 21.582], [6.085, 7.147, 15.933], [8.06, 6.091, 21.861], [10.023, 8.751, 17.417], [4.561, 4.655, 23.397], [8.082, 6.321, 19.682], [2.809, 8.749, 22.971], [1.111, 1.011, 19.749], [4.907, 1.833, 16.042], [1.055, 2.208, 23.353], [4.471, 8.73, 19.078], [1.081, 6.235, 19.803], [8.117, 2.65, 17.723], [6.312, 7.504, 21.382], [10.145, 6.221, 17.662], [8.037, 1.084, 19.7], [4.147, 2.933, 17.473], [2.407, 8.609, 17.461], [1.096, 2.821, 18.048], [4.563, 7.457, 23.334], [2.904, 0.566, 17.719], [6.33, 2.074, 19.164], [2.809, 10.225, 21.587], [9.914, -0.033, 12.938], [9.973, 0.741, 17.746], [4.56, 6.09, 21.862], [1.096, 10.142, 18.095], [2.887, 9.801, 13.715], [5.607, 4.237, 14.571], [6.516, 8.741, 13.0], [9.483, 3.794, 15.526], [0.845, 7.464, 16.216], [2.55, 6.088, 17.567], [9.96, 2.17, 11.762], [4.13, 3.039, 14.474], [8.083, 10.195, 17.592], [9.742, 4.145, 19.119], [8.626, 0.626, 15.518], [8.071, 8.802, 19.253], [6.955, 8.343, 14.634], [4.235, 0.136, 15.358], [1.89, 8.709, 12.275], [10.052, 10.386, 14.679], [8.059, 4.929, 17.954], [4.295, 8.009, 15.736], [8.338, 2.428, 15.872], [6.333, 8.729, 17.282]]}, "run_times": ["melt and quench of 2 cells with the learned potential PET-MAD, 64 runs (164 atoms): 2,019 to 6,539 s each on 4 vCPUs (AMD EPYC, Intel Xeon).", "r²SCAN relaxation, 128 runs (164 atoms): 152 to 1,283 s each on 16 vCPUs (AMD EPYC, Intel Xeon).", "HSE06 single point, 3 runs (164 atoms): 629 to 732 s each on 16 vCPUs (AMD EPYC)."]}